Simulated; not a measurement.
{"formula": "In10GaSn4", "space_group": "I4/m", "property": "optical response and colour of a metal", "method": {"name": "r²SCAN", "program": "dft", "known_error": "In our tests on 21 metals, its reflectance near 633 nm missed the measured one by 4 percentage points in the median, but by 19 to 28 in copper, TiN and AuAl₂, and in an earlier test by 38 in VN."}, "notes": ["The spectrum is that of independent particles, without local fields or spin–orbit coupling. The free electrons' damping isn't calculated, but taken as 0.1 eV. The transitions between bands are smeared by 0.1 eV, and their lifetimes, which would smooth peaks and dips, are left out.", "A reflectance is a flat surface's at normal incidence, and the colour is that of its mirror reflection in daylight. They and ε are means over polarisations. The film is free-standing and has that mean ε, and the sunlight is AM1.5G. The sphere is far smaller than the wavelength, and a value for a range is a mean over photon energy. The dip is the lowest clear local minimum from 390 to 750 nm, and its place is only rough.", "The lowest plasmon is taken as the first energy at which ε₁ rises through zero with an ε₂ under 2, or under 5 if that zero is sharp. The strongest peak of energy loss can lie far higher. Over 8 eV ε₁ often grazes zero, so the plasmon can be many eV wide, and another zero could have counted. Its energy hasn't been tested against measurement.", "The remaining notes are on the crystal's structure and ground state.", "r²SCAN puts grey tin, the reference for Sn, about 0.1 eV per atom too far below white tin, the metal (against the real difference in Mehl et al., arXiv:2010.07168). So a metal's formation energy can be about 0.1 eV too high for each Sn atom, as our fit to measured intermetallics also finds, with a wide scatter. That changes its energy above the hull only where elemental Sn is a competing phase."], "values": {"unscreened_plasma_energy_of_free_electrons_eV": 5.27, "least_unscreened_plasma_energy_over_polarisations_eV": 5.06, "polarisation_of_plasmon_and_onset": "none, as they are those of the mean ε", "lowest_plasmon_eV": 11.65, "interband_onset_eV": null, "reflectance_percent": {"450 nm": 76, "550 nm": 64, "633 nm": 69, "650 nm": 71}, "permittivity_at_633_nm": {"ε1": -13, "ε2": 19}, "dip_in_reflectance": {"wavelength_nm": 570, "reflectance_percent": 63}, "interband_ε2": {"0.5 eV": 122, "0.75 eV": 103, "1 eV": 73, "1.25 eV": 49, "1.5 eV": 32, "2 eV": 19, "3 eV": 11, "5 eV": 2.1}, "plasmonic_quality_−ε1/ε2_at_633_nm": 0.71, "colour_CIELAB": {"L*": 85, "a*": 3, "b*": -8, "C*": 8}, "sunlight_absorbed_by_an_opaque_piece_percent": 24, "daylight_through_a_10_nm_film_percent": 17, "width_of_hyperbolic_range_eV": 0.0, "absorption_of_a_small_sphere_in_water_um2_per_um3": {"400 to 700 nm": 9.4, "700 to 1350 nm": 2.3}, "mean_interband_ε2_from_800_to_2500_nm": 74}, "structure": {"cell": {"a": 11.112, "c": 7.201}, "sites": [["In", "4d", 0, 0.5, 0.25], ["In", "16i", 0.0964, 0.1922, 0.2387], ["Ga", "2a", 0, 0, 0], ["Sn", "8h", 0.2024, 0.3993, 0]], "relaxed_in": "r²SCAN", "starting_structure": "a calculated one from the Alexandria database"}, "ground_state": {"method": "r²SCAN", "program": "dft", "energy_above_hull_meV_per_atom": 61, "magnetic_order": "none"}, "notes_on_the_results": {"notes": ["The free electrons' plasma energy is 5.27 eV (5.4 across c and 5.1 along c). With the transitions between bands, the lowest plasmon lies at 11.65 eV, where the mean ε₁ rises through zero and ε₂, with the free electrons' part, is 0.14.", "Up to 8 eV, the mean ε₂ of the transitions between bands has a local peak of 28 at 2.4 eV. It is already over 1 at 0.3 eV, the lowest energy that is looked at, so no onset is given. A clear window, in which it stays under 1 just above the plasmon, is looked for only where the plasmon lies under 5 eV.", "At 633 nm, depending on the polarisation, it reflects 68% across c and 70% along c, a contrast of 2 points.", "Between 0.5 and 5 eV, a small sphere of it in water absorbs with its most prominent peak at 2.12 eV, where its cross-section for each volume is 10 μm² per μm³ and ε is −9.4 + 20i for the polarisation that absorbs most. By 5 eV that cross-section has risen further, to 115. The sphere's plasmon needs ε₁ near −3.5 and a small ε₂."]}, "run_times": {"this_property": ["r²SCAN single point with independent-particle optics (15 atoms, 160 k-points, 80-point k-mesh for the optics, 220 bands, k·p interpolation between the k-points): 40 s on 16 vCPUs (AMD EPYC)."]}}